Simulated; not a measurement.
{"formula": "LaZrIn2", "space_group": "P4/mmm", "property": "orbital make-up of the electronic states", "method": {"name": "r²SCAN, with Löwdin's projections of the states", "program": "our DFT code", "known_error": "In our tests on 61 crystals, our DFT code and VASP agreed within 0.05 eV on a centre and 1 point on a share nine times in ten, but another choice of orbitals often changes a share by 10 to 60% of itself, and typically moves a centre by 0.1 eV, or by 0.3 for an early metal's d and 0.7 for a metal's p."}, "notes": ["Our DFT code projects the states on free atoms' orbitals, made orthogonal by Löwdin's method, and our own script averages over energy, so counts and shares are approximate.", "A shell's centre is the mean energy of the middle 80% of its filled states, over all its element's atoms, and its marks are the means around their 10% and 90% points. Its count includes its share of the bonds, so a formally empty shell has one too.", "Energies are from the Fermi level, and states are counted down to −12 eV, or −17 for La 5d, Zr 4d, In 5s and In 5p. A shell may have gaps between its marks, so its centre is a mean and needn't be a level. Weight in a distant band can pull a mark far out, and the centre too.", "Densities of states are of both spins, and are converged to about 5%, except beside narrow peaks and in dips. Those at the Fermi level are averaged over about 0.1 eV, so beside a steep edge they take in its tail.", "The rest of the states lies in shells that aren't named, such as most elements' outer s, or in no orbital, as between the atoms. Most metals' empty p shells aren't projected on, so their neighbours' counts and shares take in part of that weight.", "The d shell of La is wide enough to take in part of the neighbours' states, so its weight in the filled states and at the Fermi level can be too high.", "The f shell of La is empty in the free atom, so its count is mixed in from other states, and its weight in the filled states and at the Fermi level depends much on the projection.", "These states are calculated without spin–orbit coupling, which would split In 5p."], "structure": {"cell": {"a": 3.34, "c": 9.107}, "sites": [["La", "1a", 0, 0, 0], ["Zr", "1b", 0, 0, 0.5], ["In", "2h", 0.5, 0.5, 0.2732]], "relaxed_in": "r²SCAN", "starting_structure": "a calculated one from the Alexandria database"}, "values": {"filled_shells": {"La 5d": {"electrons_per_atom": 2.3, "centre_eV": -1.78, "lower_mark_eV": -5.4, "upper_mark_eV": -0.2}, "La 4f": {"electrons_per_atom": 0.2, "centre_eV": -0.93, "lower_mark_eV": -3.0, "upper_mark_eV": -0.1}, "Zr 4d": {"electrons_per_atom": 3.1, "centre_eV": -1.48, "lower_mark_eV": -4.7, "upper_mark_eV": -0.2}, "In 5s": {"electrons_per_atom": 1.1, "centre_eV": -5.69, "lower_mark_eV": -7.3, "upper_mark_eV": -2.9}, "In 5p": {"electrons_per_atom": 2.1, "centre_eV": -2.19, "lower_mark_eV": -5.7, "upper_mark_eV": -0.6}}, "states_at_the_fermi_level_per_eV_per_atom": 0.77, "mean_states_per_eV_per_atom_in_ranges_from_the_fermi_level": {"−1.5 to 0 eV": 0.79, "−0.3 to 0 eV": 0.97, "0 to 0.3 eV": 0.66, "0 to 1.5 eV": 0.74}, "shares_at_the_fermi_level_percent": {"Zr 4d": 46, "La 5d": 24, "In 5p": 18, "La 4f": 5, "In 5s": 2, "the rest": 4}, "states_at_the_fermi_level_per_eV_per_atom_of_its_element": {"La 5d": 0.75, "La 4f": 0.15, "Zr 4d": 1.42, "In 5s": 0.035, "In 5p": 0.28}}, "ground_state": {"method": "r²SCAN", "program": "our DFT code", "energy_above_hull_meV_per_atom": 77, "magnetic_order": "none"}, "notes_on_the_results": {"notes": ["Within 1.5 eV of the Fermi level the density of states, per eV and atom and averaged over about 0.1 eV, is highest (1.38) at the upper end of that range. Within 1.5 eV of the Fermi level it is lowest (0.47) at −0.45 eV."]}, "run_times": {"this_property": ["Our DFT code, r²SCAN single point with density of states (4 atoms, 484 k-points, 3,200-point k-mesh for the density of states): 48 s on 4 vCPUs (Intel Xeon)."]}}